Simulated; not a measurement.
{"formula": "Li3Zn2SbO6", "space_group": "C2/m", "property": "point defect", "of": {"defect": "Si on Sb's site"}, "method": {"name": "r²SCAN supercell at one k-point, searched from several starting structures in PBEsol, relaxed in VASP, given its energies by single points in our DFT code, corrected for its size, and set against HSE06's band edges", "program": "VASP 6.6.1 for the supercells' structures, with our DFT code for their energies, our DFT code for the band edges and the permittivity, and pydefect 0.10.1 for the correction", "known_error": "Twenty-four acceptors' levels were 0.26 eV from measured ones on average, and mostly too deep, and localised holes were up to 0.8 eV too deep; formation energies were 0.5 eV off for Schottky and Frenkel pairs, nearly all in halides, and a like calculation of neutral oxygen vacancies was 0.8 eV off. All those tests but the oxygen vacancies' had VASP's energies for the supercells, and not our DFT code's. The cells weren't relaxed again in our DFT code, which would usually change the energies only slightly. A capture's relaxation and emission peak are more sensitive to that."}, "notes": ["Charges from +3 to −1 were calculated, in a supercell of 96 atoms whose images lie 10.4 Å apart. There, at one mean-value k-point, away from Γ, VASP relaxed 18 defect structures with PBEsol, and then, with r²SCAN, the best at each charge that the defect held. A relaxation stops, often at its first step in the second functional, once it is predicted to gain under 4 meV more in the first or 8 meV in the second, and that gain is counted. One that runs out of steps may have up to 50 meV left. The size correction (after Kumagai and Oba) uses a static permittivity of 14 to 25 by axis.", "Each charge's spin was chosen at a k-point that splits degenerate levels, and in PBEsol unless another came close there, so a higher one may be the true one. Only the nearest neighbours are listed, so longer bonds may be left out. HSE06 often makes so wide a gap too narrow, by a few tenths of an eV or, in the widest, by over 2 eV, so levels may lie further from one edge or both than is given, and one just inside the true gap may be missed. The edges' error also passes into the formation energies of charged states, and of those with a shallow or localised carrier.", "The remaining notes are on the crystal's structure and ground state.", "The gap in r²SCAN is typically 20 to 30% too narrow, by our tests."], "caution": "Some of these results are doubtful; see the notes after them.", "structure": {"cell": {"a": 5.246, "b": 9.035, "c": 5.181, "beta": 110.21}, "sites": [["Li", "2a", 0, 0, 0], ["Li", "4g", 0, 0.329, 0], ["Zn", "4h", 0, 0.1664, 0.5], ["Sb", "2d", 0, 0.5, 0.5], ["O", "4i", 0.263, 0, 0.7284], ["O", "8j", 0.235, 0.3425, 0.7356]], "relaxed_in": "r²SCAN", "starting_structure": "a calculated one from the Materials Project"}, "values": {"host_band_gap_eV": 4.55, "stable_charges": [0, -1], "further_charges_may_be_stable": true, "transition_levels": [{"charges": "0/-1", "above_valence_band_eV": 1.43, "below_conduction_band_eV": 3.11, "kind": "hole localised at the defect"}], "formation_energy_with_fermi_level_at_valence_band_top_eV": {"0": 2.46, "-1": 3.89}, "formation_energy_with_fermi_level_in_mid_gap_eV": 1.61, "growth_for_these_energies": {"favours_the_defect": "most", "chemical_potentials_from_elements_at_0_K_eV": {"Si": -8.18, "Sb": -3.99}, "in_equilibrium_with": ["the phases into which the crystal would decompose, in its place", "O₂ gas at 1000 K and 1 bar", "solid ZnO from the Materials Project", "solid Li₃SbO₄ from the Materials Project", "solid Li₄SiO₄ from the Materials Project", "solid Li₂ZnSiO₄ from the Materials Project"]}, "unpaired_electrons": {"0": 1, "-1": 0}, "capture_of_a_carrier": {"charge_before": 0, "captures": "electron", "zero_phonon_line_eV": 3.12, "relaxation_energy_eV": 1.17, "mean_phonon_energy_meV": 68, "huang_rhys_factor": 17.3, "classical_barrier_to_nonradiative_capture_eV": 0.8, "emission_peak_if_radiative_eV": 1.94, "emission_width_at_300_K_eV": 0.71}}, "ground_state": {"method": "r²SCAN", "program": "our DFT code", "energy_above_hull_meV_per_atom": 13, "magnetic_order": "none"}, "notes_on_the_results": {"notes": ["Aligned by the mean electrostatic potential, HSE06's valence-band top lies 0.94 eV below r²SCAN's, and its conduction-band bottom 0.28 eV above r²SCAN's, whose gap is 3.33 eV with the supercell's settings. These values leave out spin–orbit coupling, which hardly changes the ground state's gap. Unless it is said below, a deep level stays put while those edges move, so its depth changes by that edge's shift.", "The formation energies and levels are from single points in our DFT code with r²SCAN, at the same k-point, on the structures that VASP relaxed: the perfect cell's and the defect's at charges of +2, +1, 0 and −1, and also as the trapped hole distorts it. The elements' energies are our DFT code's too, as the chemical potentials are. The structures, the spins, the orbitals that decide which states count and the relaxation that follows a capture are VASP's. So are r²SCAN's own gap and band edges above, and the energy by which the perfect crystal traps a carrier, which therefore compares only roughly with the energies here.", "At the level (0/−1) the hole is localised on a pair of O that were 2.60 Å apart. Its energy is taken from the orbital that it empties, in the distorted cell with that orbital filled, since r²SCAN would spread it out, and moves with the valence-band top from r²SCAN to HSE06.", "At a charge of −1, it has 6 O at 1.84 Å, where Sb had 6 O at 2.00 Å. At a charge of +1, with two unpaired electrons and 59% of the atoms' spin on six O, it has 6 O at 1.80 Å, where Sb had 6 O at 2.00 Å. At a charge of +2, with three unpaired electrons and 52% of the atoms' spin on six O, it has 6 O at 1.80 Å, where Sb had 6 O at 2.00 Å. At a charge of 0 the defect has the localised hole. It is shared by two O, which close from 2.60 to 2.37 Å and hold 37% and 33% of its orbital.", "These energies put the crystal 13 meV per atom above its competing phases of other formulas, which is within the functional's error, so it is taken as level with them, which narrows the chemical potentials' range or fixes them.", "At a charge of 0 the defect can capture an electron from the conduction-band bottom, which frees 3.12 eV. The atoms then move, by 1.7 amu^½ Å in mass-weighted distance, and give 1.17 eV to phonons, so the emission peaks at 1.94 eV. Of that relaxation, 0.46 eV is the correction for the cell's size, mostly for the ions' polarisation beyond it. The motion and its forces are only those within the cell. By the forces that set off that motion, the phonons' mean energy is 68 meV, and so the Huang–Rhys factor is 17. That makes the band 0.66 eV wide at half its height in the cold, and 0.71 eV at 300 K. The two states' parabolas cross 0.80 eV up, which is the classical barrier to capture without light. Any error in HSE06's gap passes into these energies. Stiff modes rule the phonons' mean energy, so the Huang–Rhys factor is a lower bound. The electron is taken from its band's edge, though by this method it first traps itself in this crystal, by perhaps 0.17 eV, which would lower the zero-phonon line by as much. In our tests in GaN, this method's emission peaks were 0.15 to 0.9 eV too low.", "At a charge of +2 the last hole lies on the host, is repelled by the defect, and is bound by less than the valence-band top moves from r²SCAN to HSE06, so that charge isn't counted. At a charge of +1, but for the move of the valence-band top to HSE06's, holes are bound hardly more deeply than in the perfect crystal, if at all, and may lie on the host. So that charge isn't counted. By this method a hole also traps itself in the perfect crystal, by 0.65 eV, so no more than the rest of its depth binds it to the defect. Whether a charge more positive than 0 is stable isn't known, since that turns on an energy that this method can't give.", "These numbers aren't settled, and are only for information. With the Fermi level at the valence-band top, the formation energy came out at 0.88 eV at a charge of +2 and 1.56 eV at +1. Counted from the valence-band top, the runs put the level (+2/+1) at 0.67 eV and the level (+1/0) at 0.90 eV.", "O₂ is taken as no richer than at 1000 K and 1 bar, and all else is at 0 K. With the Fermi level less than 0.66 eV below the conduction-band bottom its energy is below zero, so it would form until it had pushed the Fermi level back."]}, "run_times": {"this_property": ["Our DFT code, r²SCAN single point (12 atoms, 100 k-points): 9 s on 4 vCPUs (AMD EPYC).", "Our DFT code, HSE06 single point with band energies (12 atoms, 40 k-points, bands at 2 k-points): 23 s on 16 vCPUs (AMD EPYC).", "Our DFT code, r²SCAN single point with band energies (12 atoms, 180 k-points, bands at 4 k-points): 12 s on 4 vCPUs (AMD EPYC).", "Our DFT code, r²SCAN DFPT Γ-point phonons, permittivity and Born charges with their ground state (12 atoms, 100 k-points, further k-points of its own for the field's response): 21 s on 16 vCPUs (AMD EPYC).", "pydefect, finite-size charge corrections, 27 runs: 2 to 5 s each on 4 vCPUs (AMD EPYC), summing to 76 s.", "Our DFT code, r²SCAN single point, 6 runs (96 atoms, 1 k-point): from 24 s (charged cell) to 95 s on 4 vCPUs (Intel Xeon), summing to 5.7 min.", "Our DFT code, r²SCAN single point with band energies (12 atoms, 180 k-points, bands at 18 k-points): 11 s on 4 vCPUs (Intel Xeon).", "Its runs, timed or not, include those on the perfect crystal, and any on an element, but not those behind its hull of competing phases."]}}